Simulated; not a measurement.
{"formula": "ZrAgAu", "space_group": "P-6m2", "property": "orbital make-up of the electronic states", "method": {"name": "r²SCAN, with Löwdin's projections of the states", "program": "our DFT code", "known_error": "In our tests on 61 crystals, our DFT code and VASP agreed within 0.05 eV on a centre and 1 point on a share nine times in ten, but another choice of orbitals often changes a share by 10 to 60% of itself, and typically moves a centre by 0.1 eV, or by 0.3 for an early metal's d and 0.7 for a metal's p."}, "notes": ["Our DFT code projects the states on free atoms' orbitals, made orthogonal by Löwdin's method, and our own script averages over energy, so counts and shares are approximate.", "A shell's centre is the mean energy of the middle 80% of its filled states, over all its element's atoms, and its marks are the means around their 10% and 90% points. Its count includes its share of the bonds, so a formally empty shell has one too.", "Energies are from the Fermi level, and states are counted down to −12 eV, or −17 for Zr 4d. A shell may have gaps between its marks, so its centre is a mean and needn't be a level. Weight in a distant band can pull a mark far out, and the centre too.", "Densities of states are of both spins, and are converged to about 5%, except beside narrow peaks and in dips. Those at the Fermi level are averaged over about 0.1 eV, so beside a steep edge they take in its tail.", "The rest of the states lies in shells that aren't named, such as most elements' outer s, or in no orbital, as between the atoms. Most metals' empty p shells aren't projected on, so their neighbours' counts and shares take in part of that weight.", "These states are calculated without spin–orbit coupling, which would split Au 5d."], "values": {"filled_shells": {"Zr 4d": {"electrons_per_atom": 3.2, "centre_eV": -1.86, "lower_mark_eV": -5.8, "upper_mark_eV": -0.2}, "Ag 4d": {"electrons_per_atom": 9.7, "centre_eV": -5.05, "lower_mark_eV": -6.2, "upper_mark_eV": -3.5}, "Au 5d": {"electrons_per_atom": 9.6, "centre_eV": -4.79, "lower_mark_eV": -6.2, "upper_mark_eV": -3.1}}, "states_at_the_fermi_level_per_eV_per_atom": 0.64, "mean_states_per_eV_per_atom_in_ranges_from_the_fermi_level": {"−1.5 to 0 eV": 0.65, "−0.3 to 0 eV": 0.8, "0 to 0.3 eV": 0.49, "0 to 1.5 eV": 0.43}, "shares_at_the_fermi_level_percent": {"Zr 4d": 64, "Au 5d": 5, "Ag 4d": 3, "the rest": 29}, "states_at_the_fermi_level_per_eV_per_atom_of_its_element": {"Zr 4d": 1.22, "Ag 4d": 0.051, "Au 5d": 0.094}}, "structure": {"cell": {"a": 4.724, "c": 2.874}, "sites": [["Zr", "1a", 0, 0, 0], ["Ag", "1d", "1/3", "2/3", 0.5], ["Au", "1f", "2/3", "1/3", 0.5]], "relaxed_in": "r²SCAN", "starting_structure": "a calculated one from the Alexandria database"}, "ground_state": {"method": "r²SCAN", "program": "our DFT code", "energy_above_hull_meV_per_atom": 65, "magnetic_order": "none"}, "notes_on_the_results": {"notes": ["Within 1.5 eV of the Fermi level the density of states, per eV and atom and averaged over about 0.1 eV, is highest (0.96) at −0.35 eV. It stays above half of that from −1.28 to +0.18 eV. Within 1.5 eV of the Fermi level it is lowest (0.27) at +0.65 eV."]}, "run_times": {"this_property": ["Our DFT code, r²SCAN single point with density of states (3 atoms, 972 k-points, 5,888-point k-mesh for the density of states): 34 s on 4 vCPUs (Intel Xeon)."]}}